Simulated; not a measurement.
{"formula": "C18H8Cl2F3N5O2", "space_group": "P-1", "property": "Bader charges", "method": {"name": "r²SCAN+rVV10, with Bader's analysis of the density", "program": "our DFT code", "known_error": "In our tests on over 100 crystals, our DFT code's and VASP's mean charges of an element differed by 0.01 e in the median, and by about 0.3 e at most, in perchlorates, where our DFT code's match a calculation with all the electrons."}, "notes": ["Sites are numbered by element in the order of the structure's list, and are given only where an element's atoms differ by 0.05 e or more.", "A Bader charge is not an oxidation state: in a salt it's usually smaller, and in an alloy it also counts how the atoms share the space.", "Our own script averages the atoms' charges, and gives any maximum of the density on a bond between two like atoms of a non-metal or metalloid to those atoms.", "The remaining notes are on the crystal's structure and ground state.", "In a crystal of molecules, the gap in r²SCAN+rVV10 was typically 35 to 45% narrower than by G₀W₀ in our tests."], "structure": {"cell": {"a": 6.883, "b": 10.148, "c": 13.574, "alpha": 72.52, "beta": 81.55, "gamma": 80.13}, "sites": [["C", "2i", 0.0043, 0.2997, 0.4425], ["C", "2i", 0.0355, 0.1365, 0.341], ["C", "2i", 0.0949, 0.7944, 0.9633], ["C", "2i", 0.0955, 0.0921, 0.1665], ["C", "2i", 0.1103, 0.2382, 0.3693], ["C", "2i", 0.1459, 0.9051, 0.6094], ["C", "2i", 0.1776, 0.7413, 0.5115], ["C", "2i", 0.2539, 0.844, 0.5359], ["C", "2i", 0.2544, 0.0215, 0.1191], ["C", "2i", 0.2858, 0.6742, 0.431], ["C", "2i", 0.2657, 0.6756, 0.1172], ["C", "2i", 0.2761, 0.7244, 0.0086], ["C", "2i", 0.3897, 0.9698, 0.1939], ["C", "2i", 0.3752, 0.3652, 1.0042], ["C", "2i", 0.393, 0.4167, 0.8964], ["C", "2i", 0.4206, 0.1067, 0.8184], ["C", "2i", 0.4314, 0.6037, 0.1651], ["C", "2i", 0.4571, 0.7052, 0.9485], ["H", "2i", 0.0325, 0.1906, 0.9806], ["H", "2i", 0.0648, 0.3785, 0.4629], ["H", "2i", 0.1262, 0.6938, 0.1629], ["H", "2i", 0.27, 0.0097, 0.042], ["H", "2i", 0.2347, 0.3841, 0.0488], ["H", "2i", 0.3929, 0.8785, 0.4975], ["H", "2i", 0.4279, 0.5642, 0.2484], ["H", "2i", 0.4631, 0.7454, 0.8648], ["O", "2i", 0.0573, 0.491, 0.8934], ["O", "2i", 0.2511, 0.5672, 0.7538], ["N", "2i", 0.0817, 0.8352, 0.8648], ["N", "2i", 0.1439, 0.0757, 0.2649], ["N", "2i", 0.2214, 0.4971, 0.8441], ["N", "2i", 0.2663, 0.1674, 0.8337], ["N", "2i", 0.323, 0.003, 0.2826], ["Cl", "2i", 0.2346, 0.0369, 0.6367], ["Cl", "2i", 0.3356, 0.2907, 0.3138], ["F", "2i", 0.189, 0.7133, 0.3447], ["F", "2i", 0.2979, 0.5337, 0.4653], ["F", "2i", 0.4707, 0.705, 0.4017]], "relaxed_in": "r²SCAN+rVV10", "starting_structure": "a measured one from the Crystallography Open Database"}, "values": {"mean_charges_e": {"C": 0.34, "H": 0.11, "O": -0.49, "N": -0.73, "Cl": -0.19, "F": -0.68}, "charges_of_unlike_sites_e": {"C1": 0.06, "C2": 0.47, "C3": 0.7, "C4": 0.92, "C5": 0.11, "C6": 0.11, "C7": 0.02, "C8": 0.06, "C9": 0.0, "C10": 1.85, "C11": -0.01, "C12": -0.01, "C13": 0.64, "C14": 0.01, "C15": 0.22, "C16": 0.95, "C17": 0.02, "C18": -0.02, "N1": -1.28, "N2": -0.87, "N3": 0.37, "N4": -1.27, "N5": -0.61}, "mean_basin_volumes_Å3": {"C": 9.4, "H": 6.1, "O": 16.5, "N": 13.9, "Cl": 29.2, "F": 15.1}}, "ground_state": {"method": "r²SCAN+rVV10", "program": "our DFT code", "energy_above_hull_meV_per_atom": 402, "magnetic_order": "none"}, "notes_on_the_results": {"notes": ["The basins leave out 4% of the cell, where the density is under 0.001 electrons per bohr³.", "The remaining notes are on the crystal's structure and ground state.", "Its volume ends 8% smaller and its cell's b ends 8% shorter than in the measured structure from which it began. The calculation leaves out thermal and zero-point expansion."]}, "run_times": {"this_property": ["Our DFT code, r²SCAN+rVV10 single point with Bader charges (76 atoms, 60 k-points): 1.9 min on 16 vCPUs (Intel Xeon)."]}}